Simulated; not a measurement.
{"formula": "Ti8MnGa2", "space_group": "Immm", "property": "magnetic ground state among collinear orders", "method": {"name": "r²SCAN", "program": "dft", "known_error": "On metals of V to Ni other than oxides and halides in our tests, it told rightly whether a magnet has a net moment or is an antiferromagnet in 82 of 96, made strong magnets' net moments 14% too large on average, and gave moments to 13 of 22 that have no magnetic order. Its competing phases and elements may have used any of our builds. Put on one zero, their energies agreed within 0.13 meV per atom in nine of ten, but about one magnetic run in fifty ended in another state."}, "notes": ["The moments are spins alone, and a site's is that within a sphere whose radius is about 0.4 of its atom's shortest bond.", "A label such as Ti1 counts that element's sites, in the structure's order.", "Plain r²SCAN's moments in the antiferromagnetic metals that we tested were about right where the measured ones are large, but 1 to 2 μB too high where those are about 2 μB or less. Plain r²SCAN also gives moments, small or large, to many metals that have no magnetic order."], "caution": "Some of these results are doubtful; see the notes after them.", "structure": {"cell": {"a": 4.562, "b": 6.015, "c": 13.001}, "sites": [["Ti", "4g", 0, 0.2621, 0], ["Ti", "4i", 0, 0, 0.1775], ["Ti", "8l", 0, 0.2339, 0.3685], ["Mn", "2b", 0, 0.5, 0.5], ["Ga", "4j", 0.5, 0, 0.3128]], "relaxed_in": "r²SCAN", "starting_structure": "a calculated one from the Alexandria database"}, "values": {"magnetic_order": "antiferromagnetic", "kind_of_order_is_decided_in_this_method": true, "net_moment_μB_per_formula_unit": 0.0, "site_moments_μB": {"Ti1": [0.66, -0.66], "Ti2": [0.9, -0.9], "Ti3": [0.48, -0.48, 0.45, -0.45], "Mn": [1.26, -1.26]}, "list_of_orders": [{"order": "spins opposed in all of the Mn–Ti3 pairs at 2.33 Å, all of the Mn–Ti1 pairs at 2.77 Å, none of the Ti1–Ti2 pairs at 2.77 Å, none of the Ti3–Ti3 pairs at 2.78 Å, all of the Mn–Ti2 pairs at 3.24 Å and all of the Ti2–Ti2 pairs at 4.20 Å (0.9 μB on Mn)", "energy_meV_per_magnetic_atom": -32}, {"order": "the ground state's order (spins opposed in all of the Mn–Ti3 pairs at 2.33 Å, all of the Mn–Ti1 pairs at 2.77 Å, none of the Ti1–Ti2 pairs at 2.77 Å, all of the Ti3–Ti3 pairs at 2.78 Å, all of the Mn–Ti2 pairs at 3.24 Å and half of the Ti2–Ti2 pairs at 4.20 Å)", "energy_meV_per_magnetic_atom": -30}, {"order": "spins opposed in all of the Mn–Ti3 pairs at 2.33 Å, all of the Mn–Ti1 pairs at 2.77 Å, half of the Ti1–Ti2 pairs at 2.77 Å, none of the Ti3–Ti3 pairs at 2.78 Å, half of the Mn–Ti2 pairs at 3.24 Å and all of the Ti2–Ti2 pairs at 4.20 Å (0.2 to 0.9 μB on only 3/4 of the Ti and 0.7 μB on Mn)", "energy_meV_per_magnetic_atom": -3.1}, {"order": "spins opposed in all of the Mn–Ti1 pairs at 2.77 Å, none of the Ti1–Ti2 pairs at 2.77 Å, all of the Mn–Ti2 pairs at 3.24 Å and none of the Ti2–Ti2 pairs at 4.20 Å (0.5 μB on only half of the Ti and 0.7 μB on Mn)", "energy_meV_per_magnetic_atom": 0}]}, "ground_state": {"method": "r²SCAN", "program": "dft", "energy_above_hull_meV_per_atom": 38}, "notes_on_the_results": {"notes": ["By their coarse meshes of k-points, the list's energies can be several meV off.", "Spins are opposed in all of the Mn–Ti1 pairs at 2.77 Å and in none of the Ti1–Ti2 pairs at 2.79 Å. The spins form alternating (011) layers, 1.2 to 3.1 Å apart.", "This is the lowest state found from 27 collinear starts. The list's distances and energies, per magnetic atom, are from rougher runs with fewer k-points, on the structure relaxed from parallel spins. With the two compared states relaxed and with the full k-points, this state lies 34 meV per magnetic atom below the state that parallel spins led to. The order that is lowest in the list ends 0.5 meV per magnetic atom above this one. Some spins of a parallel start turned over by themselves, so there is no relaxed parallel state to compare with. The list leaves out further states, from +13.5 up. The atoms that count as magnetic here are half of the Ti and all of the Mn.", "In its magnetic order, a distortion shifts atoms by up to 0.03 Å, which is averaged out in the structure that is given."]}}